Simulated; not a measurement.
{"formula": "C27H27NO4", "space_group": "P1", "property": "band gap", "method": {"name": "HSE06, without phonons or spin–orbit coupling, but for the values that name the coupling", "program": "dft", "known_error": "In our tests on crystals of molecules or rare-gas atoms, HSE06's gap was 2 to 4.6 eV narrower than our G₀W₀'s and 3.8 narrower than one measured band gap, though 0.3 above one edge of absorption."}, "notes": ["Coordinates of k are in the reciprocal axes of the conventional cell."], "values": {"band_gap_eV": 4.88, "gap_type": "indirect", "valence_top_at": "zone-boundary point k = (0.5, 0, 0)", "conduction_bottom_at": "zone-boundary point k = (0, 0, 0.5)", "least_direct_gap_eV": 4.93, "least_direct_gap_at": "zone-boundary point k = (0.5, 0, 0)", "band_gap_with_spin_orbit_eV": 4.88}, "structure": {"cell": {"a": 6.135, "b": 8.052, "c": 11.714, "alpha": 71.85, "beta": 83.71, "gamma": 68.13}, "sites": [["C", "1a", 0, 0, 0], ["C", "1a", 0.008, 0.054, 0.7773], ["C", "1a", 0.0475, 0.4219, 0.515], ["C", "1a", 0.0727, 0.4816, 0.9279], ["C", "1a", 0.057, 0.8841, 0.6221], ["C", "1a", 0.1047, 0.9461, 0.1118], ["C", "1a", 0.1355, 0.3397, 0.763], ["C", "1a", 0.1386, 0.4483, 0.057], ["C", "1a", 0.1324, 0.9632, 0.8998], ["C", "1a", 0.152, 0.9694, 0.6797], ["C", "1a", 0.1723, 0.8165, 0.5279], ["C", "1a", 0.3433, 0.8386, 0.127], ["C", "1a", 0.3702, 0.8528, 0.9172], ["C", "1a", 0.3703, 0.9826, 0.6401], ["C", "1a", 0.3874, 0.8325, 0.4886], ["C", "1a", 0.4732, 0.7891, 0.0303], ["C", "1a", 0.4854, 0.9161, 0.5454], ["C", "1a", 0.6677, 0.3903, 0.4277], ["C", "1a", 0.7103, 0.3325, 0.5504], ["C", "1a", 0.7132, 0.3826, 0.7905], ["C", "1a", 0.7365, 0.0128, 0.2426], ["C", "1a", 0.8127, 0.4685, 0.3476], ["C", "1a", 0.9003, 0.3475, 0.597], ["C", "1a", 0.9409, 0.2793, 0.7334], ["C", "1a", 0.937, 0.2417, 0.1462], ["C", "1a", 0.9703, 0.0378, 0.2064], ["C", "1a", 1.0033, 0.4833, 0.3919], ["H", "1a", 0.0152, 0.5617, 0.0892], ["H", "1a", 0.1196, 0.5423, 0.3304], ["H", "1a", 0.0847, 0.9879, 0.2847], ["H", "1a", 0.0967, 0.4864, 0.7119], ["H", "1a", 0.0916, 0.7519, 0.485], ["H", "1a", 0.2006, 0.4323, 0.5457], ["H", "1a", 0.2558, 0.2075, 0.9442], ["H", "1a", 0.3077, 0.2584, 0.7361], ["H", "1a", 0.3165, 0.4469, 0.0607], ["H", "1a", 0.4267, 0.7981, 0.2134], ["H", "1a", 0.4559, 0.044, 0.6825], ["H", "1a", 0.4784, 0.8138, 0.8438], ["H", "1a", 0.4794, 0.7784, 0.416], ["H", "1a", 0.5204, 0.3745, 0.3945], ["H", "1a", 0.5687, 0.3439, 0.777], ["H", "1a", 0.657, 0.702, 0.0408], ["H", "1a", 0.5973, 0.2704, 0.6114], ["H", "1a", 0.6525, 0.931, 0.5155], ["H", "1a", 0.6235, 0.0579, 0.1648], ["H", "1a", 0.6673, 0.533, 0.7479], ["H", "1a", 0.6422, 0.0949, 0.303], ["H", "1a", 0.7333, 0.3565, 0.8864], ["H", "1a", 0.7764, 0.5164, 0.2521], ["H", "1a", 0.7665, 0.8655, 0.2884], ["H", "1a", 0.8267, 0.8924, 0.8293], ["H", "1a", 0.8144, 0.0827, 0.9881], ["H", "1a", 0.8896, 0.8711, 0.6511], ["O", "1a", 0.144, 0.2689, 0.1347], ["O", "1a", 0.7548, 0.3641, 0.1042], ["O", "1a", 0.789, 0.0268, 0.7928], ["O", "1a", 0.9552, 0.6389, 0.866], ["N", "1a", 0.1572, 0.3305, 0.8875]], "relaxed_in": "r²SCAN+rVV10", "starting_structure": "a measured one from the Crystallography Open Database"}, "ground_state": {"method": "r²SCAN+rVV10", "program": "dft", "energy_above_hull_meV_per_atom": 172, "band_gap_eV": 4.08, "magnetic_order": "none"}, "notes_on_the_results": {"notes": ["Spin–orbit coupling doesn't change the gap in r²SCAN on this structure, and so is taken not to change HSE06's.", "The remaining notes are on the crystal's structure and ground state.", "Its volume ends 7% smaller than in the measured structure from which it began. The calculation leaves out thermal and zero-point expansion."]}, "run_times": {"this_property": ["HSE06 single point with band energies (59 atoms, 18 k-points, bands at 8 k-points): 66 s on 32 vCPUs (Intel Xeon).", "r²SCAN single point, 2 runs (59 atoms): 17 s (24 k-points) and 32 s (90 k-points) on 16 vCPUs (Intel Xeon).", "r²SCAN single point with band energies, 2 runs (59 atoms, 24 k-points): 34 s (bands at 67 k-points) and 65 s (bands at 111 k-points) on 16 vCPUs (Intel Xeon).", "r²SCAN+SOC single point with band energies (59 atoms, 24 k-points, with a search for the band edges over many further k-points): 96 s on 16 vCPUs (Intel Xeon).", "Together these used 1.7 vCPU-hours.", "Of these, the runs added for a study of the band edges with spin–orbit coupling (methods run: r²SCAN, r²SCAN+SOC) used 65 vCPU-minutes.", "A calculation may also rest on runs that weren't added for it."]}}